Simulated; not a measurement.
{"formula": "HgGe4I8", "space_group": "C2/m", "property": "electric field gradients and quadrupole couplings", "method": {"name": "r²SCAN+rVV10", "program": "dft", "known_error": "These runs use's own PAW data, which differ from the ground state's."}, "notes": ["The gradients are for atoms at rest. Vzz is the tensor's principal value of largest size. A coupling is the size of eQVzz/h, for the isotope's tabulated quadrupole moment Q (Stone, IAEA, INDC(NDS)-0833, 2021). A site's number counts its element's sites in the structure's order.", "Spin–orbit coupling is left out, which can move the gradients at and beside Hg and I. In our tests it moved some heavy elements' by next to nothing, and Bi's in Bi₂Se₃ by over half.", "We haven't compared a gradient at Hg with measurement, so the known error doesn't cover it.", "The remaining notes are on the crystal's structure and ground state.", "The gap of a halide in r²SCAN+rVV10 is typically 25 to 35% too narrow, by our tests."], "caution": "Some of these results are doubtful; see the notes after them.", "structure": {"cell": {"a": 14.64, "b": 8.483, "c": 11.33, "beta": 129.7}, "sites": [["Hg", "2a", 0, 0, 0], ["Ge", "4h", 0, 0.2527, 0.5], ["Ge", "4i", 0.2544, 0, 0.5058], ["I", "4i", 0.1844, 0, 0.7033], ["I", "4i", 0.3199, 0, 0.3], ["I", "8j", 0.0673, 0.2565, 0.2999]], "relaxed_in": "r²SCAN+rVV10", "starting_structure": "a calculated one from the Alexandria database"}, "values": {"sites": {"Hg": {"Vzz_1e21_V_per_m2": -3.56, "asymmetry": 0.19, "Vzz_axis": "at 44° to its shortest bond (to I)", "isotope": "201Hg", "quadrupole_coupling_size_MHz": 33.3, "highest_NQR_line_MHz": 16.7}, "Ge1": {"Vzz_1e21_V_per_m2": 0.57, "asymmetry": 0.6, "isotope": "73Ge", "quadrupole_coupling_size_MHz": 2.71, "highest_NQR_line_MHz": 0.438}, "Ge2": {"Vzz_1e21_V_per_m2": 0.75, "asymmetry": 0.05, "isotope": "73Ge", "quadrupole_coupling_size_MHz": 3.54, "highest_NQR_line_MHz": 0.59}, "I1": {"Vzz_1e21_V_per_m2": 3.28, "asymmetry": 0.14, "isotope": "127I", "quadrupole_coupling_size_MHz": 54.5, "highest_NQR_line_MHz": 16.3}, "I2": {"Vzz_1e21_V_per_m2": 4.69, "asymmetry": 0.96, "isotope": "127I", "quadrupole_coupling_size_MHz": 77.9, "highest_NQR_line_MHz": 20.8}, "I3": {"Vzz_1e21_V_per_m2": -8.31, "asymmetry": 0.97, "isotope": "127I", "quadrupole_coupling_size_MHz": 138, "highest_NQR_line_MHz": 36.8}}}, "ground_state": {"method": "r²SCAN+rVV10", "program": "dft", "energy_above_hull_meV_per_atom": 83, "magnetic_order": "none"}, "notes_on_the_results": {"notes": ["Where the asymmetry is near 1, Vzz's sign and axis say little.", "The remaining notes are on the crystal's structure and ground state.", "The crystal's strongest bonds, judged by their lengths, formed layers before its relaxation, and now form a three-dimensional network."]}, "run_times": {"this_property": ["r²SCAN+rVV10 single point with electric field gradients (13 atoms, 84 k-points): 64 s on 4 vCPUs (Intel Xeon)."]}}